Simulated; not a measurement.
{"formula": "Cu3SeCl2", "space_group": "Cc", "property": "electric field gradients and quadrupole couplings", "method": {"name": "r²SCAN", "program": "dft", "known_error": "In our tests on 74 crystals, 83 quadrupole couplings of various elements lay typically 10% from the measured ones, and within 25% four times in five, though small ones can be far off."}, "notes": ["The gradients are for atoms at rest. Vzz is the tensor's principal value of largest size. A coupling is the size of eQVzz/h, for the isotope's tabulated quadrupole moment Q (Stone, IAEA, INDC(NDS)-0833, 2021). A site's number counts its element's sites in the structure's order.", "The remaining notes are on the crystal's structure and ground state.", "r²SCAN binds monovalent Cu in halides too weakly against divalent Cu and the metal, by 0.3 to 0.5 eV for each Cu atom in our tests against measurement. So it makes the real CuCl, CuBr and CuI unstable, and halides with less Cu too stable."], "values": {"sites": {"Cu1": {"Vzz_1e21_V_per_m2": 2.87, "asymmetry": 0.76, "Vzz_axis": "at 85° to its shortest bond (to Se)", "isotope": "63Cu", "quadrupole_coupling_size_MHz": 15.3, "highest_NQR_line_MHz": 8.34}, "Cu2": {"Vzz_1e21_V_per_m2": 1.79, "asymmetry": 0.25, "Vzz_axis": "at 71° to its shortest bond (to Se)", "isotope": "63Cu", "quadrupole_coupling_size_MHz": 9.5, "highest_NQR_line_MHz": 4.8}, "Cu3": {"Vzz_1e21_V_per_m2": -1.68, "asymmetry": 0.55, "Vzz_axis": "towards a neighbouring Se", "isotope": "63Cu", "quadrupole_coupling_size_MHz": 8.92, "highest_NQR_line_MHz": 4.68}, "Se": {"Vzz_1e21_V_per_m2": 11.3, "asymmetry": 0.33}, "Cl1": {"Vzz_1e21_V_per_m2": -0.32, "asymmetry": 0.43, "isotope": "35Cl", "quadrupole_coupling_size_MHz": 0.639, "highest_NQR_line_MHz": 0.329}, "Cl2": {"Vzz_1e21_V_per_m2": 0.76, "asymmetry": 0.72, "isotope": "35Cl", "quadrupole_coupling_size_MHz": 1.51, "highest_NQR_line_MHz": 0.815}}}, "structure": {"cell": {"a": 6.711, "b": 11.567, "c": 6.531, "beta": 109.15}, "sites": [["Cu", "4a", 0, 0.0824, 0], ["Cu", "4a", 0.0009, 0.2475, 0.5057], ["Cu", "4a", 0.0202, 0.4162, 0.9957], ["Se", "4a", 0.3819, 0.4181, 0.1233], ["Cl", "4a", 0.3779, 0.0821, 0.1171], ["Cl", "4a", 0.3805, 0.2462, 0.6208]], "relaxed_in": "r²SCAN", "starting_structure": "a calculated one from the Alexandria database"}, "ground_state": {"method": "r²SCAN", "program": "dft", "energy_above_hull_meV_per_atom": 50, "magnetic_order": "none"}, "notes_on_the_results": {"notes": ["By Löwdin's projections, Cu1's d orbitals hold 9.72 electrons, and dxy + dx²−y² − (dxz + dyz)/2 − dz² is +0.07, with z along the axis of Vzz; Cu2's d orbitals hold 9.79 electrons, and dxy + dx²−y² − (dxz + dyz)/2 − dz² is +0.01, with z along the axis of Vzz; Cu3's d orbitals hold 9.79 electrons, and dxy + dx²−y² − (dxz + dyz)/2 − dz² is +0.06, with z along the axis of Vzz. These counts move charge from anions to cations, so they compare only between sites with like neighbours, and to about 0.03 electron. A positive imbalance makes Vzz more positive, but uneven p orbitals, which aren't counted, often outweigh it.", "At Se, Cl1 and Cl2, a coarser mesh of k-points may change the gradient by up to a quarter, or by 0.04 × 10²¹ V/m² where it is small."]}, "run_times": {"this_property": ["r²SCAN single point with electric field gradients, 2 runs (12 atoms): 44 s (448 k-points) and 46 s (864 k-points) on 16 vCPUs.", "r²SCAN single point (12 atoms, 448 k-points): 57 s on 16 vCPUs (Intel Xeon).", "Together these used 39 vCPU-minutes."]}}